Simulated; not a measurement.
{"formula": "CrTiO3(OH)", "space_group": "Pmc2_1", "property": "relaxed structure and formation energy", "method": {"name": "r²SCAN+U (U = 1 eV on Cr and 1.4 eV on Ti)", "program": "dft", "known_error": "On oxides and halides with a U in our tests, it missed measured formation enthalpies by 0.03 eV per atom and volumes by 1% on average. Its competing phases and elements may have used any of our builds. Put on one zero, their energies agreed within 0.13 meV per atom in nine of ten, but about one magnetic run in fifty ended in another state."}, "notes": ["A learned potential took the relaxation's first steps, and DFT finished it. No distortion of lower symmetry was looked for, except any that an order of spins or orbitals brings, so the crystal may be unstable against one.", "The hull is built from a list of measured and predicted phases of these elements, in the same method. Most of those were relaxed by a learned potential and then loosely by DFT, which in a few left the potential's cell as it was.", "The energies of the metals with a U, and of O₂, F₂ and Cl₂, each have a shift that is fitted to measured formation enthalpies.", "A label such as O1 counts that element's sites, in the structure's order.", "The formation energy is relative to Cr's fitted energy, Ti's fitted energy, O₂'s fitted energy and H₂ molecules.", "Our list of phases has no other structure of this formula, so none was compared.", "Its gap is called direct or indirect in the zone of the magnetic cell, which is twice as large as the crystal's primitive cell and folds its bands.", "In our tests on oxides, the gap in r²SCAN with a U missed measured ones by 0.5 eV on average, and was about as often too wide as too narrow.", "r²SCAN+U can choose the wrong magnetic order, or give one to a crystal that really has none."], "structure": {"cell": {"a": 2.948, "b": 4.72, "c": 9.737}, "sites": [["Cr", "2a", 0, 0.2077, 0], ["Ti", "2b", 0.5, 0.302, 0.2829], ["O", "2a", 0, 0.084, 0.3582], ["O", "2a", 0, 0.4509, 0.168], ["O", "2b", 0.5, 0.0152, 0.1031], ["O", "2b", 0.5, 0.4163, 0.9139], ["H", "2b", 0.5, 0.1895, 0.6124]], "relaxed_in": "r²SCAN+U (U = 1 eV on Cr and 1.4 eV on Ti)", "before_relaxation": {"source": "a calculated one, made by putting other elements into a structure from the Materials Project or the Crystallography Open Database and relaxing it with the learned potential PET-OMat", "space_group": "Pmc2_1", "cell": {"a": 2.983, "b": 4.78, "c": 9.888}, "sites": [["Cr", "2a", 0, 0.21, 0], ["Ti", "2b", 0.5, 0.302, 0.2835], ["O", "2a", 0, 0.0811, 0.3555], ["O", "2a", 0, 0.4504, 0.1699], ["O", "2b", 0.5, 0.0169, 0.1014], ["O", "2b", 0.5, 0.4223, 0.9146], ["H", "2b", 0.5, 0.1874, 0.61]]}}, "values": {"formation_energy_eV_per_atom": -2.498, "energy_above_hull_meV_per_atom": 15, "band_gap_eV": 2.28, "gap_is_direct": true, "least_direct_gap_eV": 2.28, "density_g_per_cm3": 4.04, "volume_Å3_per_atom": 9.68, "magnetic_order": "antiferromagnetic", "kind_of_order_is_decided_in_this_method": true, "net_moment_μB_per_formula_unit": 0.0, "dimensions_of_bonding": 3, "is_polar": true, "nearest_neighbours_Å": {"O–H": 0.97, "Ti–O": 1.84, "Cr–O": 1.95}, "neighbours": {"Cr": "6 O (1 at 1.95, 2 at 1.96 and 3 at 2.00 Å) [CrO₆ octahedron, angles 81 to 97°]", "Ti": "6 O at 1.84 to 2.21 Å [TiO₆ octahedron, uneven bonds, angles 77 to 99°]", "O1 and O2": "2 Ti at 1.94 to 1.98 Å and 1 Cr at 1.95 to 2.00 Å", "O3": "1 H at 0.97 Å, 2 Cr at 2.00 Å and 1 Ti at 2.21 Å", "O4": "1 Ti at 1.84 Å and 2 Cr at 1.96 Å", "H": "1 O at 0.97 Å, facing 2 O at 2.31 Å (O–H···O 139°)"}, "shortest_distances_of_other_pairs_Å": {"Cr–Cr": 2.95, "Ti–Ti": 2.95, "Cr–Ti": 3.16}, "lowest_mixture_of_other_formulas": [{"formula": "CrO(OH)", "space_group": "Pmn2_1", "share_of_atoms": 0.571, "formation_energy_eV_per_atom": -1.921, "structure_is_from": "the Materials Project"}, {"formula": "TiO2", "space_group": "I4_1/amd", "share_of_atoms": 0.429, "formation_energy_eV_per_atom": -3.301, "structure_is_from": "the Materials Project"}], "energy_above_that_mixture_meV_per_atom": 15}, "notes_on_the_results": {"notes": ["Through its 6 O, Cr shares edges with 2 Cr and 2 Ti, and corners with 4 Ti. Through its 6 O, Ti shares edges with 2 Cr and 2 Ti, and corners with 4 Cr.", "The TiO₂ in the mixture lies 8 meV per atom below its usual form, which is in space group P4_2/mnm (COD 9001681).", "Occupations of the d shells' natural orbitals, out of 1 for each spin, with U = 1 eV on Cr and 1.4 eV on Ti: Cr, majority 0.98 × 2, 0.97, 0.30, 0.29 and minority 0.24, 0.23, 0.10, 0.09, 0.07; Ti, 0.30, 0.28, 0.19, 0.17, 0.14 in both spins."]}, "run_times": {"relaxation_and_ground_state": ["r²SCAN+U single point, 16 runs: from 13 s (14 atoms, 64 k-points, spin-polarised) to 82 s (28 atoms, 144 k-points, spin-polarised) on 4 vCPUs (Intel Xeon), summing to 8.4 min.", "r²SCAN+U single point (28 atoms, 36 k-points, spin-polarised, light settings): 6 s on 16 vCPUs (AMD EPYC).", "r²SCAN+U relaxation, 2 runs (spin-polarised): 47 s (14 atoms, 64 k-points, 7 steps) and 1.8 min (28 atoms, 32 k-points, 6 steps) on 4 vCPUs (Intel Xeon).", "r²SCAN+U single point with band energies (28 atoms, 144 k-points, bands at 57 k-points, spin-polarised): 56 s on 16 vCPUs (Intel Xeon).", "r²SCAN+U single point with band energies, 2 runs (28 atoms, 144 k-points, spin-polarised): 54 s (bands at 10 k-points) and 96 s (bands at 14 k-points) on 4 vCPUs.", "Together these used 70 vCPU-minutes."]}}